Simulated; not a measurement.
{"series": "Quadrupole couplings: single H atoms in oxygen vacancies in amorphous InGaZnO₄ of low density (4.75 g/cm³)", "what_changes": "the site", "about": "These values are gathered from the members' own records, and the series may have further members that aren't given here. A pair of members is compared in the methods that have both. The methods disagree on it if two put it in opposite orders, each by more than any stated margin, and it's otherwise too close to tell if one is within that margin. Signs are counted likewise. A percentage is null where the mean size is within the margin. Agreement between methods doesn't show that they're right.", "quantities": [{"quantity": "the size of ⁷¹Ga's C_Q at the nearest metal to an H on metal at charge −1 (with two electrons trapped on metals), in MHz", "methods_and_checks": ["Plane-wave PAW DFT in VASP 6.6.1, with the potentials In_d, Ga_d_GW, Zn, O and H, at 450 eV, in a periodic amorphous cell of about 72 metal atoms, made self-consistent at the one k-point (¼, ¼, ¼). Each run begins with a rough one in PBEsol, which in a charged cell gives a BRMIX warning, as it starts from neutral atoms. Every run is a single point at a structure that r²SCAN relaxed in our DFT code, in a cell that a learned potential had quenched. A defect's structure is a minimum from a search about one site. It needn't be the lowest there, nor its charge the stable one. The cell has one defect for about 100 O, and a uniform background cancels any charge. Its O are matched to the perfect film's by the least movement, which also names any vacant site, and a distance from the defect is from the nearest of that site and its H. r²SCAN and LAK are meta-GGAs, and HSE06 is a screened hybrid. A quadrupole coupling, as NMR sees it, is C_Q = eQV_zz/h, where V_zz is the largest principal value in size of the electric field gradient at the nucleus, with the atoms at rest and no spin. η is that tensor's asymmetry, from 0 to 1, and near 1 the sign of C_Q means little. Q is 2.85783 for ²H, −25.58 for ¹⁷O, 772 for ¹¹⁵In, 107 for ⁷¹Ga and 122 for ⁶⁷Zn, in mb (Pyykkö, Mol. Phys. 116, 1328, 2018), the last good to 8%. The cores are frozen, so their polarisation is left out. The atoms described are any H, any hydroxyl's O, the nearest metal to any H on metal and, where electrons are trapped, the nearby metal or pair of metals whose spheres gain most s electrons in r²SCAN. Beside an H, those must also match the metals that hold the electrons in our DFT code. If that leaves no O or no metal, the most changed one is added, which is that within 4 Å whose 1s level the defect moves most, up or down. In, Ga and Zn count as bonded to O within 2.65, 2.35 and 2.5 Å, and to H within 2.45, 2.2 and 2.25, and H to O within 1.3. Against PySCF's r²SCAN with all electrons in 11 small molecules, the gradients at In, Ga and Zn were on average 10 to 12% too small with the usual potentials, and 2 to 4% with semicore ones, which free the next s and p shells. With either they were about 4% too small at O, and 3% too large at H. In four cells of amorphous InGaZnO₄, semicore potentials raised In's by 10%, Ga's by 9% and Zn's by 4%. No value here is corrected for that. In five defects' cells with the usual potentials, a cutoff of 600 eV or four k-points moved an element's in r²SCAN by under 1% on average. No larger cell was tried, and no second code has repeated a film. Against seven measured couplings of Zn, Ga and O in crystalline oxides and hydroxides, r²SCAN's median miss was 20%, which misses our bar of 15%, LAK's 20% and HSE06's 18%. r²SCAN's were 20 to 26% too small at three Ga, 43% at the one Zn, and up to 17% too large at three O. With semicore potentials, which we tried afterwards, its median miss was 18%. We found none at In or H, or in a film."], "members": [{"member": "cell 1, site 100, Ga 26 (4 O and 1 H)", "note": "Its form is shallow in r²SCAN, and may ionise in a larger cell. Its form lies over another that a wider search found at its site. Its form is of a sort that in HSE06 is almost never as stable as charge +1, except in Ga-rich films with no In.", "r²SCAN": 13.6, "LAK": 13.8, "HSE06": 14.0}, {"member": "cell 2, site 127, Ga 36 (3 O and 1 H)", "note": "Its form is of a sort that in HSE06 is almost never as stable as charge +1, except in Ga-rich films with no In.", "r²SCAN": 12.9, "LAK": 12.8, "HSE06": 13.2}, {"member": "cell 2, site 135, Ga 38 (3 O and 1 H)", "note": "Its form is of a sort that in HSE06 is almost never as stable as charge +1, except in Ga-rich films with no In.", "r²SCAN": 25.1, "LAK": 25.0, "HSE06": 25.7}, {"member": "cell 3, site 133, Ga 40 (3 O and 1 H)", "note": "Its form is of a sort that in HSE06 is almost never as stable as charge +1, except in Ga-rich films with no In.", "r²SCAN": 10.9, "LAK": 10.8, "HSE06": 11.0}, {"member": "cell 3, site 135, Ga 45 (3 O and 1 H)", "note": "Its form is shallow in r²SCAN, and may ionise in a larger cell. Its form lies over another that a wider search found at its site. Its form is of a sort that in HSE06 is almost never as stable as charge +1, except in Ga-rich films with no In.", "r²SCAN": 13.1, "LAK": 13.2, "HSE06": 13.8}, {"member": "cell 4, site 149, Ga 35 (3 O and 1 H)", "note": "Its form is of a sort that in HSE06 is almost never as stable as charge +1, except in Ga-rich films with no In.", "r²SCAN": 22.5, "LAK": 22.5, "HSE06": 23.5}, {"member": "cell 4, site 166, Ga 43 (3 O and 1 H)", "note": "Its form is shallow in r²SCAN, and may ionise in a larger cell. Its form lies over another that a wider search found at its site. Its form is of a sort that in HSE06 is almost never as stable as charge +1, except in Ga-rich films with no In.", "r²SCAN": 15.3, "LAK": 15.4, "HSE06": 15.9}, {"member": "cell 5, site 150, Ga 28 (3 O and 1 H)", "note": "Its form is shallow in r²SCAN, and may ionise in a larger cell. Its form is of a sort that in HSE06 is almost never as stable as charge +1, except in Ga-rich films with no In.", "r²SCAN": 7.6, "LAK": 7.8, "HSE06": 8.3}, {"member": "cell 5, site 161, Ga 41 (3 O and 1 H)", "note": "Its form is of a sort that in HSE06 is almost never as stable as charge +1, except in Ga-rich films with no In.", "r²SCAN": 9.6, "LAK": 9.4, "HSE06": 9.9}, {"note": "Its form is shallow in r²SCAN, and may ionise in a larger cell. Its form leaves a lasting rearrangement of the film. Its form is of a sort that in HSE06 is almost never as stable as charge +1, except in Ga-rich films with no In.", "r²SCAN": 15.6, "LAK": 15.4, "HSE06": 15.9}, {"member": "cell 6, site 84, Ga 35 (3 O and 1 H)", "note": "Its form lies over another that a wider search found at its site. Its form is of a sort that in HSE06 is almost never as stable as charge +1, except in Ga-rich films with no In.", "r²SCAN": 8.1, "LAK": 7.9, "HSE06": 8.1}, {"member": "cell 7, site 130, Ga 39 (3 O and 1 H)", "note": "Its form is shallow in r²SCAN, and may ionise in a larger cell. Its form is of a sort that in HSE06 is almost never as stable as charge +1, except in Ga-rich films with no In.", "r²SCAN": 12.2, "LAK": 12.0, "HSE06": 12.4}, {"member": "cell 7, site 148, Ga 44 (3 O and 1 H)", "note": "Its form is shallow in r²SCAN, and may ionise in a larger cell. Its form lies over another that a wider search found at its site. Its form is of a sort that in HSE06 is almost never as stable as charge +1, except in Ga-rich films with no In.", "r²SCAN": 30.3, "LAK": 30.2, "HSE06": 31.3}, {"member": "cell 7, site 149, Ga 28 (3 O and 1 H)", "note": "Its form is of a sort that in HSE06 is almost never as stable as charge +1, except in Ga-rich films with no In.", "r²SCAN": 24.0, "LAK": 23.8, "HSE06": 24.8}, {"note": "Its form is shallow in r²SCAN, and may ionise in a larger cell. Its form is of a sort that in HSE06 is almost never as stable as charge +1, except in Ga-rich films with no In.", "r²SCAN": 27.1, "LAK": 26.7, "HSE06": 27.8}, {"member": "cell 8, site 99, Ga 42 (3 O and 1 H)", "note": "Its form is shallow in r²SCAN, and may ionise in a larger cell. Its form leaves a lasting rearrangement of the film. Its form lies over another that a wider search found at its site. Its form is of a sort that in HSE06 is almost never as stable as charge +1, except in Ga-rich films with no In.", "r²SCAN": 23.1, "LAK": 23.0, "HSE06": 24.0}, {"member": "cell 8, site 99, from a later search, Ga 42 (3 O and 1 H)", "note": "Its form is shallow in r²SCAN, and may ionise in a larger cell. Its form is of a sort that in HSE06 is almost never as stable as charge +1, except in Ga-rich films with no In."}]}, {"quantity": "the size of ⁷¹Ga's C_Q at a metal with a share of the trapped electrons at charge −1 (with two electrons trapped on metals), in MHz", "methods_and_checks": ["Plane-wave PAW DFT in VASP 6.6.1, with the potentials In_d, Ga_d_GW, Zn, O and H, at 450 eV, in a periodic amorphous cell of about 72 metal atoms, made self-consistent at the one k-point (¼, ¼, ¼). Each run begins with a rough one in PBEsol, which in a charged cell gives a BRMIX warning, as it starts from neutral atoms. Every run is a single point at a structure that r²SCAN relaxed in our DFT code, in a cell that a learned potential had quenched. A defect's structure is a minimum from a search about one site. It needn't be the lowest there, nor its charge the stable one. The cell has one defect for about 100 O, and a uniform background cancels any charge. Its O are matched to the perfect film's by the least movement, which also names any vacant site, and a distance from the defect is from the nearest of that site and its H. r²SCAN and LAK are meta-GGAs, and HSE06 is a screened hybrid. A quadrupole coupling, as NMR sees it, is C_Q = eQV_zz/h, where V_zz is the largest principal value in size of the electric field gradient at the nucleus, with the atoms at rest and no spin. η is that tensor's asymmetry, from 0 to 1, and near 1 the sign of C_Q means little. Q is 2.85783 for ²H, −25.58 for ¹⁷O, 772 for ¹¹⁵In, 107 for ⁷¹Ga and 122 for ⁶⁷Zn, in mb (Pyykkö, Mol. Phys. 116, 1328, 2018), the last good to 8%. The cores are frozen, so their polarisation is left out. The atoms described are any H, any hydroxyl's O, the nearest metal to any H on metal and, where electrons are trapped, the nearby metal or pair of metals whose spheres gain most s electrons in r²SCAN. Beside an H, those must also match the metals that hold the electrons in our DFT code. If that leaves no O or no metal, the most changed one is added, which is that within 4 Å whose 1s level the defect moves most, up or down. In, Ga and Zn count as bonded to O within 2.65, 2.35 and 2.5 Å, and to H within 2.45, 2.2 and 2.25, and H to O within 1.3. Against PySCF's r²SCAN with all electrons in 11 small molecules, the gradients at In, Ga and Zn were on average 10 to 12% too small with the usual potentials, and 2 to 4% with semicore ones, which free the next s and p shells. With either they were about 4% too small at O, and 3% too large at H. In four cells of amorphous InGaZnO₄, semicore potentials raised In's by 10%, Ga's by 9% and Zn's by 4%. No value here is corrected for that. In five defects' cells with the usual potentials, a cutoff of 600 eV or four k-points moved an element's in r²SCAN by under 1% on average. No larger cell was tried, and no second code has repeated a film. Against seven measured couplings of Zn, Ga and O in crystalline oxides and hydroxides, r²SCAN's median miss was 20%, which misses our bar of 15%, LAK's 20% and HSE06's 18%. r²SCAN's were 20 to 26% too small at three Ga, 43% at the one Zn, and up to 17% too large at three O. With semicore potentials, which we tried afterwards, its median miss was 18%. We found none at In or H, or in a film."], "members": [{"member": "cell 1, site 100, Ga 45 (3 O)", "note": "Its form is shallow in r²SCAN, and may ionise in a larger cell. Its form lies over another that a wider search found at its site. Its form is of a sort that in HSE06 is almost never as stable as charge +1, except in Ga-rich films with no In.", "r²SCAN": 10.9, "LAK": 10.0, "HSE06": 10.1}, {"member": "cell 2, site 110, Ga 40 (3 O)", "note": "Its form is of a sort that in HSE06 is almost never as stable as charge +1, except in Ga-rich films with no In. Its form relaxes to another structure in HSE06.", "r²SCAN": 11.1, "LAK": 11.5, "HSE06": 11.7}, {"member": "cell 2, site 127, Ga 46 (2 O)", "note": "Its form is of a sort that in HSE06 is almost never as stable as charge +1, except in Ga-rich films with no In.", "r²SCAN": 51.7, "LAK": 52.7, "HSE06": 53.2}, {"member": "cell 3, site 133, Ga 33 (3 O)", "note": "Its form is of a sort that in HSE06 is almost never as stable as charge +1, except in Ga-rich films with no In.", "r²SCAN": 17.8, "LAK": 18.5, "HSE06": 18.6}, {"member": "cell 4, site 166, Ga 47 (3 O)", "note": "Its form is shallow in r²SCAN, and may ionise in a larger cell. Its form lies over another that a wider search found at its site. Its form is of a sort that in HSE06 is almost never as stable as charge +1, except in Ga-rich films with no In.", "r²SCAN": 29.5, "LAK": 29.6, "HSE06": 30.9}], "agreement": {"margin": 0.2, "all methods": {"on_each_member's_sign": {"agree": 5, "disagree": 0}, "on_each_pair's_order": {"agree": 9, "disagree": 0, "too_close_to_tell": 1}}, "LAK against r²SCAN": {"on_each_member's_sign": {"agree": 5, "disagree": 0}, "on_each_pair's_order": {"agree": 9, "disagree": 0, "too_close_to_tell": 1}, "mean_difference": 0.26, "mean_absolute_difference_as_percent_of_the_mean_size": 2.6, "mean_absolute_difference_in_changes_between_members_as_percent_of_their_mean_size": 4.4}, "HSE06 against r²SCAN": {"on_each_member's_sign": {"agree": 5, "disagree": 0}, "on_each_pair's_order": {"agree": 9, "disagree": 0, "too_close_to_tell": 1}, "mean_difference": 0.7, "mean_absolute_difference_as_percent_of_the_mean_size": 4.2, "mean_absolute_difference_in_changes_between_members_as_percent_of_their_mean_size": 5.4}}}, {"quantity": "the size of ²H's C_Q at an H on metal at charge −1 (with two electrons trapped on metals), in MHz", "methods_and_checks": ["Plane-wave PAW DFT in VASP 6.6.1, with the potentials In_d, Ga_d_GW, Zn, O and H, at 450 eV, in a periodic amorphous cell of about 72 metal atoms, made self-consistent at the one k-point (¼, ¼, ¼). Each run begins with a rough one in PBEsol, which in a charged cell gives a BRMIX warning, as it starts from neutral atoms. Every run is a single point at a structure that r²SCAN relaxed in our DFT code, in a cell that a learned potential had quenched. A defect's structure is a minimum from a search about one site. It needn't be the lowest there, nor its charge the stable one. The cell has one defect for about 100 O, and a uniform background cancels any charge. Its O are matched to the perfect film's by the least movement, which also names any vacant site, and a distance from the defect is from the nearest of that site and its H. r²SCAN and LAK are meta-GGAs, and HSE06 is a screened hybrid. A quadrupole coupling, as NMR sees it, is C_Q = eQV_zz/h, where V_zz is the largest principal value in size of the electric field gradient at the nucleus, with the atoms at rest and no spin. η is that tensor's asymmetry, from 0 to 1, and near 1 the sign of C_Q means little. Q is 2.85783 for ²H, −25.58 for ¹⁷O, 772 for ¹¹⁵In, 107 for ⁷¹Ga and 122 for ⁶⁷Zn, in mb (Pyykkö, Mol. Phys. 116, 1328, 2018), the last good to 8%. The cores are frozen, so their polarisation is left out. The atoms described are any H, any hydroxyl's O, the nearest metal to any H on metal and, where electrons are trapped, the nearby metal or pair of metals whose spheres gain most s electrons in r²SCAN. Beside an H, those must also match the metals that hold the electrons in our DFT code. If that leaves no O or no metal, the most changed one is added, which is that within 4 Å whose 1s level the defect moves most, up or down. In, Ga and Zn count as bonded to O within 2.65, 2.35 and 2.5 Å, and to H within 2.45, 2.2 and 2.25, and H to O within 1.3. Against PySCF's r²SCAN with all electrons in 11 small molecules, the gradients at In, Ga and Zn were on average 10 to 12% too small with the usual potentials, and 2 to 4% with semicore ones, which free the next s and p shells. With either they were about 4% too small at O, and 3% too large at H. In four cells of amorphous InGaZnO₄, semicore potentials raised In's by 10%, Ga's by 9% and Zn's by 4%. No value here is corrected for that. In five defects' cells with the usual potentials, a cutoff of 600 eV or four k-points moved an element's in r²SCAN by under 1% on average. No larger cell was tried, and no second code has repeated a film. Against seven measured couplings of Zn, Ga and O in crystalline oxides and hydroxides, r²SCAN's median miss was 20%, which misses our bar of 15%, LAK's 20% and HSE06's 18%. r²SCAN's were 20 to 26% too small at three Ga, 43% at the one Zn, and up to 17% too large at three O. With semicore potentials, which we tried afterwards, its median miss was 18%. We found none at In or H, or in a film."], "members": [{"note": "Its form is shallow in r²SCAN, and may ionise in a larger cell. Its form lies over another that a wider search found at its site. Its form is of a sort that in HSE06 is almost never as stable as charge +1, except in Ga-rich films with no In.", "r²SCAN": 0.068, "LAK": 0.07, "HSE06": 0.071}, {"note": "Its form is of a sort that in HSE06 is almost never as stable as charge +1, except in Ga-rich films with no In.", "r²SCAN": 0.049, "LAK": 0.051, "HSE06": 0.05}, {"note": "Its form is of a sort that in HSE06 is almost never as stable as charge +1, except in Ga-rich films with no In.", "r²SCAN": 0.074, "HSE06": 0.074}, {"note": "Its form is of a sort that in HSE06 is almost never as stable as charge +1, except in Ga-rich films with no In. Its form relaxes to another structure in HSE06.", "r²SCAN": 0.052, "LAK": 0.054, "HSE06": 0.054}, {"note": "Its form is of a sort that in HSE06 is almost never as stable as charge +1, except in Ga-rich films with no In.", "LAK": 0.066}, {"note": "Its form is of a sort that in HSE06 is almost never as stable as charge +1, except in Ga-rich films with no In.", "r²SCAN": 0.071, "LAK": 0.074, "HSE06": 0.072}, {"note": "Its form is shallow in r²SCAN, and may ionise in a larger cell. Its form is of a sort that in HSE06 is almost never as stable as charge +1, except in Ga-rich films with no In.", "r²SCAN": 0.045, "LAK": 0.047, "HSE06": 0.047}, {"note": "Its form is of a sort that in HSE06 is almost never as stable as charge +1, except in Ga-rich films with no In.", "r²SCAN": 0.08, "LAK": 0.083, "HSE06": 0.083}, {"note": "Its form is shallow in r²SCAN, and may ionise in a larger cell. Its form lies over another that a wider search found at its site. Its form is of a sort that in HSE06 is almost never as stable as charge +1, except in Ga-rich films with no In.", "r²SCAN": 0.056, "LAK": 0.058, "HSE06": 0.057}, {"note": "Its form is of a sort that in HSE06 is almost never as stable as charge +1, except in Ga-rich films with no In.", "r²SCAN": 0.084, "LAK": 0.087, "HSE06": 0.086}, {"note": "Its form is shallow in r²SCAN, and may ionise in a larger cell. Its form lies over another that a wider search found at its site. Its form is of a sort that in HSE06 is almost never as stable as charge +1, except in Ga-rich films with no In.", "LAK": 0.078, "HSE06": 0.076}, {"note": "Its form is of a sort that in HSE06 is almost never as stable as charge +1, except in Ga-rich films with no In.", "r²SCAN": 0.068, "LAK": 0.071}, {"note": "Its form is shallow in r²SCAN, and may ionise in a larger cell. Its form lies over another that a wider search found at its site. Its form is of a sort that in HSE06 is almost never as stable as charge +1, except in Ga-rich films with no In.", "r²SCAN": 0.071}, {"note": "Its form is shallow in r²SCAN, and may ionise in a larger cell. Its form is of a sort that in HSE06 is almost never as stable as charge +1, except in Ga-rich films with no In.", "r²SCAN": 0.05, "LAK": 0.053, "HSE06": 0.052}, {"note": "Its form is shallow in r²SCAN, and may ionise in a larger cell. Its form is of a sort that in HSE06 is almost never as stable as charge +1, except in Ga-rich films with no In.", "r²SCAN": 0.098, "LAK": 0.102, "HSE06": 0.101}, {"note": "Its form is of a sort that in HSE06 is almost never as stable as charge +1, except in Ga-rich films with no In.", "r²SCAN": 0.084, "LAK": 0.088, "HSE06": 0.085}, {"note": "Its form is shallow in r²SCAN, and may ionise in a larger cell. Its form leaves a lasting rearrangement of the film. Its form is of a sort that in HSE06 is almost never as stable as charge +1, except in Ga-rich films with no In.", "r²SCAN": 0.081, "LAK": 0.085, "HSE06": 0.083}, {"note": "Its form is shallow in r²SCAN, and may ionise in a larger cell. Its form is of a sort that in HSE06 is almost never as stable as charge +1, except in Ga-rich films with no In.", "r²SCAN": 0.046, "LAK": 0.048, "HSE06": 0.047}, {"note": "Its form lies over another that a wider search found at its site. Its form is of a sort that in HSE06 is almost never as stable as charge +1, except in Ga-rich films with no In.", "LAK": 0.079, "HSE06": 0.076}, {"note": "Its form is shallow in r²SCAN, and may ionise in a larger cell. Its form is of a sort that in HSE06 is almost never as stable as charge +1, except in Ga-rich films with no In.", "r²SCAN": 0.076, "LAK": 0.079}, {"note": "Its form is shallow in r²SCAN, and may ionise in a larger cell. Its form lies over another that a wider search found at its site. Its form is of a sort that in HSE06 is almost never as stable as charge +1, except in Ga-rich films with no In.", "r²SCAN": 0.084, "LAK": 0.087, "HSE06": 0.084}, {"note": "Its form is of a sort that in HSE06 is almost never as stable as charge +1, except in Ga-rich films with no In.", "r²SCAN": 0.078, "LAK": 0.082, "HSE06": 0.079}, {"note": "Its form is shallow in r²SCAN, and may ionise in a larger cell. Its form is of a sort that in HSE06 is almost never as stable as charge +1, except in Ga-rich films with no In.", "r²SCAN": 0.076, "LAK": 0.08}, {"note": "Its form is of a sort that in HSE06 is almost never as stable as charge +1, except in Ga-rich films with no In.", "r²SCAN": 0.074}, {"note": "Its form is shallow in r²SCAN, and may ionise in a larger cell. Its form leaves a lasting rearrangement of the film. Its form lies over another that a wider search found at its site. Its form is of a sort that in HSE06 is almost never as stable as charge +1, except in Ga-rich films with no In.", "r²SCAN": 0.07, "HSE06": 0.071}, {"note": "Its form is shallow in r²SCAN, and may ionise in a larger cell. Its form is of a sort that in HSE06 is almost never as stable as charge +1, except in Ga-rich films with no In."}]}, {"quantity": "the size of ²H's C_Q at an H on metal at charge +1, in MHz", "methods_and_checks": ["Plane-wave PAW DFT in VASP 6.6.1, with the potentials In_d, Ga_d_GW, Zn, O and H, at 450 eV, in a periodic amorphous cell of about 72 metal atoms, made self-consistent at the one k-point (¼, ¼, ¼). Each run begins with a rough one in PBEsol, which in a charged cell gives a BRMIX warning, as it starts from neutral atoms. Every run is a single point at a structure that r²SCAN relaxed in our DFT code, in a cell that a learned potential had quenched. A defect's structure is a minimum from a search about one site. It needn't be the lowest there, nor its charge the stable one. The cell has one defect for about 100 O, and a uniform background cancels any charge. Its O are matched to the perfect film's by the least movement, which also names any vacant site, and a distance from the defect is from the nearest of that site and its H. r²SCAN and LAK are meta-GGAs, and HSE06 is a screened hybrid. A quadrupole coupling, as NMR sees it, is C_Q = eQV_zz/h, where V_zz is the largest principal value in size of the electric field gradient at the nucleus, with the atoms at rest and no spin. η is that tensor's asymmetry, from 0 to 1, and near 1 the sign of C_Q means little. Q is 2.85783 for ²H, −25.58 for ¹⁷O, 772 for ¹¹⁵In, 107 for ⁷¹Ga and 122 for ⁶⁷Zn, in mb (Pyykkö, Mol. Phys. 116, 1328, 2018), the last good to 8%. The cores are frozen, so their polarisation is left out. The atoms described are any H, any hydroxyl's O, the nearest metal to any H on metal and, where electrons are trapped, the nearby metal or pair of metals whose spheres gain most s electrons in r²SCAN. Beside an H, those must also match the metals that hold the electrons in our DFT code. If that leaves no O or no metal, the most changed one is added, which is that within 4 Å whose 1s level the defect moves most, up or down. In, Ga and Zn count as bonded to O within 2.65, 2.35 and 2.5 Å, and to H within 2.45, 2.2 and 2.25, and H to O within 1.3. Against PySCF's r²SCAN with all electrons in 11 small molecules, the gradients at In, Ga and Zn were on average 10 to 12% too small with the usual potentials, and 2 to 4% with semicore ones, which free the next s and p shells. With either they were about 4% too small at O, and 3% too large at H. In four cells of amorphous InGaZnO₄, semicore potentials raised In's by 10%, Ga's by 9% and Zn's by 4%. No value here is corrected for that. In five defects' cells with the usual potentials, a cutoff of 600 eV or four k-points moved an element's in r²SCAN by under 1% on average. No larger cell was tried, and no second code has repeated a film. Against seven measured couplings of Zn, Ga and O in crystalline oxides and hydroxides, r²SCAN's median miss was 20%, which misses our bar of 15%, LAK's 20% and HSE06's 18%. r²SCAN's were 20 to 26% too small at three Ga, 43% at the one Zn, and up to 17% too large at three O. With semicore potentials, which we tried afterwards, its median miss was 18%. We found none at In or H, or in a film."], "members": [{"r²SCAN": 0.074, "LAK": 0.076}, {"r²SCAN": 0.048, "LAK": 0.05, "HSE06": 0.05}, {"r²SCAN": 0.038, "LAK": 0.04, "HSE06": 0.039}, {"r²SCAN": 0.079, "LAK": 0.082, "HSE06": 0.08}, {"note": "Its form leaves a lasting rearrangement of the film.", "r²SCAN": 0.049, "LAK": 0.051, "HSE06": 0.05}, {"r²SCAN": 0.038, "LAK": 0.04, "HSE06": 0.04}, {"r²SCAN": 0.055, "LAK": 0.057, "HSE06": 0.057}, {"note": "Its form leaves a lasting rearrangement of the film.", "r²SCAN": 0.07, "HSE06": 0.071}, {"note": "Its form leaves a lasting rearrangement of the film. Its form lies over another that a wider search found at its site.", "r²SCAN": 0.053, "LAK": 0.056, "HSE06": 0.054}, {"r²SCAN": 0.057, "LAK": 0.059, "HSE06": 0.059}, {"note": "Its form lies over another that a wider search found at its site."}, {"r²SCAN": 0.046, "LAK": 0.048, "HSE06": 0.047}, {"r²SCAN": 0.082, "LAK": 0.085, "HSE06": 0.084}, {"LAK": 0.064}, {"note": "Its form lies over another that a wider search found at its site."}, {"r²SCAN": 0.028, "LAK": 0.03, "HSE06": 0.029}, {"r²SCAN": 0.076, "LAK": 0.079}, {"r²SCAN": 0.055, "LAK": 0.058, "HSE06": 0.057}, {"r²SCAN": 0.047, "LAK": 0.049, "HSE06": 0.048}, {"LAK": 0.076}, {"LAK": 0.068}, {"r²SCAN": 0.05, "LAK": 0.052, "HSE06": 0.052}, {"r²SCAN": 0.041, "LAK": 0.043, "HSE06": 0.043}]}, {"quantity": "the size of ¹¹⁵In's C_Q at a metal with a share of the trapped electrons at charge −1 (with two electrons trapped on metals), in MHz", "methods_and_checks": ["Plane-wave PAW DFT in VASP 6.6.1, with the potentials In_d, Ga_d_GW, Zn, O and H, at 450 eV, in a periodic amorphous cell of about 72 metal atoms, made self-consistent at the one k-point (¼, ¼, ¼). Each run begins with a rough one in PBEsol, which in a charged cell gives a BRMIX warning, as it starts from neutral atoms. Every run is a single point at a structure that r²SCAN relaxed in our DFT code, in a cell that a learned potential had quenched. A defect's structure is a minimum from a search about one site. It needn't be the lowest there, nor its charge the stable one. The cell has one defect for about 100 O, and a uniform background cancels any charge. Its O are matched to the perfect film's by the least movement, which also names any vacant site, and a distance from the defect is from the nearest of that site and its H. r²SCAN and LAK are meta-GGAs, and HSE06 is a screened hybrid. A quadrupole coupling, as NMR sees it, is C_Q = eQV_zz/h, where V_zz is the largest principal value in size of the electric field gradient at the nucleus, with the atoms at rest and no spin. η is that tensor's asymmetry, from 0 to 1, and near 1 the sign of C_Q means little. Q is 2.85783 for ²H, −25.58 for ¹⁷O, 772 for ¹¹⁵In, 107 for ⁷¹Ga and 122 for ⁶⁷Zn, in mb (Pyykkö, Mol. Phys. 116, 1328, 2018), the last good to 8%. The cores are frozen, so their polarisation is left out. The atoms described are any H, any hydroxyl's O, the nearest metal to any H on metal and, where electrons are trapped, the nearby metal or pair of metals whose spheres gain most s electrons in r²SCAN. Beside an H, those must also match the metals that hold the electrons in our DFT code. If that leaves no O or no metal, the most changed one is added, which is that within 4 Å whose 1s level the defect moves most, up or down. In, Ga and Zn count as bonded to O within 2.65, 2.35 and 2.5 Å, and to H within 2.45, 2.2 and 2.25, and H to O within 1.3. Against PySCF's r²SCAN with all electrons in 11 small molecules, the gradients at In, Ga and Zn were on average 10 to 12% too small with the usual potentials, and 2 to 4% with semicore ones, which free the next s and p shells. With either they were about 4% too small at O, and 3% too large at H. In four cells of amorphous InGaZnO₄, semicore potentials raised In's by 10%, Ga's by 9% and Zn's by 4%. No value here is corrected for that. In five defects' cells with the usual potentials, a cutoff of 600 eV or four k-points moved an element's in r²SCAN by under 1% on average. No larger cell was tried, and no second code has repeated a film. Against seven measured couplings of Zn, Ga and O in crystalline oxides and hydroxides, r²SCAN's median miss was 20%, which misses our bar of 15%, LAK's 20% and HSE06's 18%. r²SCAN's were 20 to 26% too small at three Ga, 43% at the one Zn, and up to 17% too large at three O. With semicore potentials, which we tried afterwards, its median miss was 18%. We found none at In or H, or in a film."], "members": [{"member": "cell 1, site 100, In 8 (4 O)", "note": "Its form is shallow in r²SCAN, and may ionise in a larger cell. Its form lies over another that a wider search found at its site. Its form is of a sort that in HSE06 is almost never as stable as charge +1, except in Ga-rich films with no In.", "r²SCAN": 226.0, "LAK": 238.0, "HSE06": 258.0}, {"member": "cell 1, site 143, In 22 (2 O)", "note": "Its form is of a sort that in HSE06 is almost never as stable as charge +1, except in Ga-rich films with no In.", "r²SCAN": 295.0, "LAK": 288.0, "HSE06": 302.0}, {"member": "cell 1, site 149, In 1 (3 O)", "note": "Its form is of a sort that in HSE06 is almost never as stable as charge +1, except in Ga-rich films with no In.", "LAK": 408.0, "HSE06": 429.0}, {"member": "cell 1, site 149, In 17 (5 O)", "note": "Its form is of a sort that in HSE06 is almost never as stable as charge +1, except in Ga-rich films with no In.", "r²SCAN": 213.0, "LAK": 212.0, "HSE06": 225.0}, {"member": "cell 2, site 110, In 15 (4 O)", "note": "Its form is of a sort that in HSE06 is almost never as stable as charge +1, except in Ga-rich films with no In. Its form relaxes to another structure in HSE06.", "r²SCAN": 239.0, "LAK": 253.0, "HSE06": 259.0}, {"member": "cell 2, site 127, In 16 (4 O)", "note": "Its form is of a sort that in HSE06 is almost never as stable as charge +1, except in Ga-rich films with no In.", "r²SCAN": 237.0, "LAK": 236.0, "HSE06": 248.0}, {"member": "cell 2, site 135, In 22 (2 O)", "note": "Its form is of a sort that in HSE06 is almost never as stable as charge +1, except in Ga-rich films with no In.", "r²SCAN": 392.0, "LAK": 376.0, "HSE06": 392.0}, {"member": "cell 3, site 119, In 15 (4 O)", "note": "Its form is shallow in r²SCAN, and may ionise in a larger cell. Its form is of a sort that in HSE06 is almost never as stable as charge +1, except in Ga-rich films with no In.", "r²SCAN": 339.0, "LAK": 350.0, "HSE06": 365.0}, {"member": "cell 3, site 133, In 17 (4 O)", "note": "Its form is of a sort that in HSE06 is almost never as stable as charge +1, except in Ga-rich films with no In.", "r²SCAN": 118.0, "LAK": 110.0, "HSE06": 119.0}, {"member": "cell 3, site 135, In 0 (2 O)", "note": "Its form is shallow in r²SCAN, and may ionise in a larger cell. Its form lies over another that a wider search found at its site. Its form is of a sort that in HSE06 is almost never as stable as charge +1, except in Ga-rich films with no In.", "r²SCAN": 454.0, "LAK": 437.0, "HSE06": 464.0}, {"member": "cell 4, site 149, In 17 (4 O)", "note": "Its form is of a sort that in HSE06 is almost never as stable as charge +1, except in Ga-rich films with no In.", "r²SCAN": 284.0, "LAK": 283.0, "HSE06": 301.0}, {"member": "cell 4, site 97, In 13 (3 O)", "note": "Its form is of a sort that in HSE06 is almost never as stable as charge +1, except in Ga-rich films with no In.", "r²SCAN": 417.0, "LAK": 418.0, "HSE06": 444.0}, {"member": "cell 4, site 97, In 18 (3 O)", "note": "Its form is of a sort that in HSE06 is almost never as stable as charge +1, except in Ga-rich films with no In.", "r²SCAN": 243.0, "LAK": 248.0, "HSE06": 257.0}, {"member": "cell 5, site 116, In 16 (4 O)", "note": "Its form is shallow in r²SCAN, and may ionise in a larger cell. Its form lies over another that a wider search found at its site. Its form is of a sort that in HSE06 is almost never as stable as charge +1, except in Ga-rich films with no In.", "r²SCAN": 254.0, "LAK": 258.0, "HSE06": 268.0}, {"member": "cell 5, site 116, In 4 (4 O)", "note": "Its form is shallow in r²SCAN, and may ionise in a larger cell. Its form lies over another that a wider search found at its site. Its form is of a sort that in HSE06 is almost never as stable as charge +1, except in Ga-rich films with no In.", "r²SCAN": 131.0, "LAK": 133.0, "HSE06": 140.0}, {"member": "cell 5, site 116, from a later search, In 15 (5 O)", "note": "Its form is shallow in r²SCAN, and may ionise in a larger cell. Its form is of a sort that in HSE06 is almost never as stable as charge +1, except in Ga-rich films with no In.", "r²SCAN": 184.0, "LAK": 186.0, "HSE06": 196.0}, {"member": "cell 5, site 116, from a later search, In 16 (3 O and 1 H)", "note": "Its form is shallow in r²SCAN, and may ionise in a larger cell. Its form is of a sort that in HSE06 is almost never as stable as charge +1, except in Ga-rich films with no In.", "r²SCAN": 307.0, "LAK": 317.0}, {"member": "cell 5, site 150, In 17 (3 O)", "note": "Its form is shallow in r²SCAN, and may ionise in a larger cell. Its form is of a sort that in HSE06 is almost never as stable as charge +1, except in Ga-rich films with no In.", "r²SCAN": 258.0, "LAK": 249.0, "HSE06": 266.0}, {"member": "cell 5, site 161, In 19 (2 O)", "note": "Its form is of a sort that in HSE06 is almost never as stable as charge +1, except in Ga-rich films with no In.", "r²SCAN": 298.0, "LAK": 286.0, "HSE06": 296.0}, {"note": "Its form is shallow in r²SCAN, and may ionise in a larger cell. Its form leaves a lasting rearrangement of the film. Its form is of a sort that in HSE06 is almost never as stable as charge +1, except in Ga-rich films with no In.", "r²SCAN": 265.0, "LAK": 256.0, "HSE06": 278.0}, {"member": "cell 6, site 164, In 13 (4 O)", "note": "Its form is shallow in r²SCAN, and may ionise in a larger cell. Its form is of a sort that in HSE06 is almost never as stable as charge +1, except in Ga-rich films with no In.", "r²SCAN": 119.0, "LAK": 121.0, "HSE06": 132.0}, {"member": "cell 6, site 164, In 2 (4 O)", "note": "Its form is shallow in r²SCAN, and may ionise in a larger cell. Its form is of a sort that in HSE06 is almost never as stable as charge +1, except in Ga-rich films with no In.", "r²SCAN": 377.0, "LAK": 383.0, "HSE06": 407.0}, {"member": "cell 7, site 130, In 18 (3 O)", "note": "Its form is shallow in r²SCAN, and may ionise in a larger cell. Its form is of a sort that in HSE06 is almost never as stable as charge +1, except in Ga-rich films with no In.", "r²SCAN": 324.0, "LAK": 326.0, "HSE06": 347.0}, {"member": "cell 7, site 148, In 17 (3 O)", "note": "Its form is shallow in r²SCAN, and may ionise in a larger cell. Its form lies over another that a wider search found at its site. Its form is of a sort that in HSE06 is almost never as stable as charge +1, except in Ga-rich films with no In.", "r²SCAN": 289.0, "LAK": 299.0, "HSE06": 318.0}, {"member": "cell 7, site 149, In 15 (3 O)", "note": "Its form is of a sort that in HSE06 is almost never as stable as charge +1, except in Ga-rich films with no In.", "r²SCAN": 417.0, "LAK": 421.0, "HSE06": 441.0}, {"note": "Its form is shallow in r²SCAN, and may ionise in a larger cell. Its form is of a sort that in HSE06 is almost never as stable as charge +1, except in Ga-rich films with no In.", "r²SCAN": 188.0, "LAK": 185.0, "HSE06": 193.0}, {"member": "cell 8, site 152, In 11 (2 O)", "note": "Its form is of a sort that in HSE06 is almost never as stable as charge +1, except in Ga-rich films with no In.", "r²SCAN": 396.0, "LAK": 385.0, "HSE06": 419.0}, {"member": "cell 8, site 99, In 16 (3 O)", "note": "Its form is shallow in r²SCAN, and may ionise in a larger cell. Its form leaves a lasting rearrangement of the film. Its form lies over another that a wider search found at its site. Its form is of a sort that in HSE06 is almost never as stable as charge +1, except in Ga-rich films with no In.", "r²SCAN": 271.0, "LAK": 274.0, "HSE06": 287.0}, {"member": "cell 8, site 99, from a later search, In 16 (3 O)", "note": "Its form is shallow in r²SCAN, and may ionise in a larger cell. Its form is of a sort that in HSE06 is almost never as stable as charge +1, except in Ga-rich films with no In."}, {"member": "cell 8, site 99, from a later search, In 6 (5 O)", "note": "Its form is shallow in r²SCAN, and may ionise in a larger cell. Its form is of a sort that in HSE06 is almost never as stable as charge +1, except in Ga-rich films with no In."}]}, {"quantity": "the size of ¹⁷O's C_Q at the most changed O within 4 Å at charge −1 (with two electrons trapped on metals), in MHz", "methods_and_checks": ["Plane-wave PAW DFT in VASP 6.6.1, with the potentials In_d, Ga_d_GW, Zn, O and H, at 450 eV, in a periodic amorphous cell of about 72 metal atoms, made self-consistent at the one k-point (¼, ¼, ¼). Each run begins with a rough one in PBEsol, which in a charged cell gives a BRMIX warning, as it starts from neutral atoms. Every run is a single point at a structure that r²SCAN relaxed in our DFT code, in a cell that a learned potential had quenched. A defect's structure is a minimum from a search about one site. It needn't be the lowest there, nor its charge the stable one. The cell has one defect for about 100 O, and a uniform background cancels any charge. Its O are matched to the perfect film's by the least movement, which also names any vacant site, and a distance from the defect is from the nearest of that site and its H. r²SCAN and LAK are meta-GGAs, and HSE06 is a screened hybrid. A quadrupole coupling, as NMR sees it, is C_Q = eQV_zz/h, where V_zz is the largest principal value in size of the electric field gradient at the nucleus, with the atoms at rest and no spin. η is that tensor's asymmetry, from 0 to 1, and near 1 the sign of C_Q means little. Q is 2.85783 for ²H, −25.58 for ¹⁷O, 772 for ¹¹⁵In, 107 for ⁷¹Ga and 122 for ⁶⁷Zn, in mb (Pyykkö, Mol. Phys. 116, 1328, 2018), the last good to 8%. The cores are frozen, so their polarisation is left out. The atoms described are any H, any hydroxyl's O, the nearest metal to any H on metal and, where electrons are trapped, the nearby metal or pair of metals whose spheres gain most s electrons in r²SCAN. Beside an H, those must also match the metals that hold the electrons in our DFT code. If that leaves no O or no metal, the most changed one is added, which is that within 4 Å whose 1s level the defect moves most, up or down. In, Ga and Zn count as bonded to O within 2.65, 2.35 and 2.5 Å, and to H within 2.45, 2.2 and 2.25, and H to O within 1.3. Against PySCF's r²SCAN with all electrons in 11 small molecules, the gradients at In, Ga and Zn were on average 10 to 12% too small with the usual potentials, and 2 to 4% with semicore ones, which free the next s and p shells. With either they were about 4% too small at O, and 3% too large at H. In four cells of amorphous InGaZnO₄, semicore potentials raised In's by 10%, Ga's by 9% and Zn's by 4%. No value here is corrected for that. In five defects' cells with the usual potentials, a cutoff of 600 eV or four k-points moved an element's in r²SCAN by under 1% on average. No larger cell was tried, and no second code has repeated a film. Against seven measured couplings of Zn, Ga and O in crystalline oxides and hydroxides, r²SCAN's median miss was 20%, which misses our bar of 15%, LAK's 20% and HSE06's 18%. r²SCAN's were 20 to 26% too small at three Ga, 43% at the one Zn, and up to 17% too large at three O. With semicore potentials, which we tried afterwards, its median miss was 18%. We found none at In or H, or in a film."], "members": [{"member": "cell 1, site 100, O 79 (In2Ga)", "note": "Its form is shallow in r²SCAN, and may ionise in a larger cell. Its form lies over another that a wider search found at its site. Its form is of a sort that in HSE06 is almost never as stable as charge +1, except in Ga-rich films with no In.", "r²SCAN": 5.32, "HSE06": 5.62}, {"member": "cell 1, site 143, O 82 (InGaZn)", "note": "Its form is of a sort that in HSE06 is almost never as stable as charge +1, except in Ga-rich films with no In.", "r²SCAN": 4.41, "LAK": 4.14, "HSE06": 4.61}, {"member": "cell 1, site 149, O 152 (In3Zn)", "note": "Its form is of a sort that in HSE06 is almost never as stable as charge +1, except in Ga-rich films with no In.", "r²SCAN": 2.09, "LAK": 1.98, "HSE06": 2.08}, {"member": "cell 2, site 110, O 123 (InGaZn)", "note": "Its form is of a sort that in HSE06 is almost never as stable as charge +1, except in Ga-rich films with no In. Its form relaxes to another structure in HSE06.", "r²SCAN": 5.01, "LAK": 4.67, "HSE06": 5.18}, {"member": "cell 2, site 127, O 100 (InZn2)", "note": "Its form is of a sort that in HSE06 is almost never as stable as charge +1, except in Ga-rich films with no In.", "r²SCAN": 2.19, "LAK": 2.07, "HSE06": 2.21}, {"member": "cell 2, site 135, O 120 (GaZn2)", "note": "Its form is of a sort that in HSE06 is almost never as stable as charge +1, except in Ga-rich films with no In.", "r²SCAN": 4.51, "LAK": 4.15, "HSE06": 4.69}, {"member": "cell 3, site 119, O 85 (In2Zn2)", "note": "Its form is shallow in r²SCAN, and may ionise in a larger cell. Its form is of a sort that in HSE06 is almost never as stable as charge +1, except in Ga-rich films with no In.", "r²SCAN": 2.03, "LAK": 1.89, "HSE06": 2.17}, {"member": "cell 3, site 133, O 129 (In2GaZn)", "note": "Its form is of a sort that in HSE06 is almost never as stable as charge +1, except in Ga-rich films with no In.", "r²SCAN": 2.42, "LAK": 2.31, "HSE06": 2.46}, {"member": "cell 3, site 135, O 103 (In2Zn)", "note": "Its form is shallow in r²SCAN, and may ionise in a larger cell. Its form lies over another that a wider search found at its site. Its form is of a sort that in HSE06 is almost never as stable as charge +1, except in Ga-rich films with no In.", "r²SCAN": 4.66, "LAK": 4.13, "HSE06": 4.92}, {"member": "cell 4, site 149, O 152 (InZn2)", "note": "Its form is of a sort that in HSE06 is almost never as stable as charge +1, except in Ga-rich films with no In.", "r²SCAN": 3.99, "LAK": 3.71, "HSE06": 4.14}, {"member": "cell 4, site 166, O 80 (GaZn2)", "note": "Its form is shallow in r²SCAN, and may ionise in a larger cell. Its form lies over another that a wider search found at its site. Its form is of a sort that in HSE06 is almost never as stable as charge +1, except in Ga-rich films with no In.", "r²SCAN": 4.98, "LAK": 4.56, "HSE06": 5.2}, {"member": "cell 4, site 97, O 76 (Ga2Zn)", "note": "Its form is of a sort that in HSE06 is almost never as stable as charge +1, except in Ga-rich films with no In.", "r²SCAN": 4.51, "LAK": 4.28, "HSE06": 4.63}, {"member": "cell 5, site 116, O 104 (GaZn2)", "note": "Its form is shallow in r²SCAN, and may ionise in a larger cell. Its form lies over another that a wider search found at its site. Its form is of a sort that in HSE06 is almost never as stable as charge +1, except in Ga-rich films with no In.", "r²SCAN": 5.2, "LAK": 4.99, "HSE06": 5.28}, {"member": "cell 5, site 116, from a later search, O 125 (In2GaZn)", "note": "Its form is shallow in r²SCAN, and may ionise in a larger cell. Its form is of a sort that in HSE06 is almost never as stable as charge +1, except in Ga-rich films with no In.", "r²SCAN": 1.54, "LAK": 1.4, "HSE06": 1.64}, {"member": "cell 5, site 150, O 95 (In2Zn)", "note": "Its form is shallow in r²SCAN, and may ionise in a larger cell. Its form is of a sort that in HSE06 is almost never as stable as charge +1, except in Ga-rich films with no In.", "r²SCAN": 5.64, "LAK": 5.22, "HSE06": 5.94}, {"member": "cell 5, site 161, O 155 (InGaZn)", "note": "Its form is of a sort that in HSE06 is almost never as stable as charge +1, except in Ga-rich films with no In.", "r²SCAN": 4.77, "LAK": 4.34, "HSE06": 4.95}, {"note": "Its form is shallow in r²SCAN, and may ionise in a larger cell. Its form leaves a lasting rearrangement of the film. Its form is of a sort that in HSE06 is almost never as stable as charge +1, except in Ga-rich films with no In.", "r²SCAN": 4.53, "LAK": 4.07, "HSE06": 4.65}, {"member": "cell 6, site 164, O 157 (In3)", "note": "Its form is shallow in r²SCAN, and may ionise in a larger cell. Its form is of a sort that in HSE06 is almost never as stable as charge +1, except in Ga-rich films with no In.", "r²SCAN": 3.68, "LAK": 3.37, "HSE06": 3.88}, {"member": "cell 6, site 84, O 159 (InGaZn)", "note": "Its form lies over another that a wider search found at its site. Its form is of a sort that in HSE06 is almost never as stable as charge +1, except in Ga-rich films with no In.", "r²SCAN": 4.5, "LAK": 4.21, "HSE06": 4.59}, {"member": "cell 7, site 130, O 158 (InGaZn)", "note": "Its form is shallow in r²SCAN, and may ionise in a larger cell. Its form is of a sort that in HSE06 is almost never as stable as charge +1, except in Ga-rich films with no In.", "r²SCAN": 4.47, "LAK": 4.2, "HSE06": 4.62}, {"member": "cell 7, site 148, O 164 (In2Ga)", "note": "Its form is shallow in r²SCAN, and may ionise in a larger cell. Its form lies over another that a wider search found at its site. Its form is of a sort that in HSE06 is almost never as stable as charge +1, except in Ga-rich films with no In.", "r²SCAN": 4.11, "LAK": 3.78, "HSE06": 4.35}, {"member": "cell 7, site 149, O 128 (InZn3)", "note": "Its form is of a sort that in HSE06 is almost never as stable as charge +1, except in Ga-rich films with no In.", "r²SCAN": 2.1, "LAK": 1.98, "HSE06": 2.18}, {"note": "Its form is shallow in r²SCAN, and may ionise in a larger cell. Its form is of a sort that in HSE06 is almost never as stable as charge +1, except in Ga-rich films with no In.", "r²SCAN": 6.56, "LAK": 5.99, "HSE06": 6.87}, {"member": "cell 8, site 152, O 86 (In2GaZn)", "note": "Its form is of a sort that in HSE06 is almost never as stable as charge +1, except in Ga-rich films with no In.", "r²SCAN": 3.64, "LAK": 3.55, "HSE06": 3.74}, {"member": "cell 8, site 99, O 78 (Ga2)", "note": "Its form is shallow in r²SCAN, and may ionise in a larger cell. Its form leaves a lasting rearrangement of the film. Its form lies over another that a wider search found at its site. Its form is of a sort that in HSE06 is almost never as stable as charge +1, except in Ga-rich films with no In.", "r²SCAN": 6.45, "LAK": 6.06, "HSE06": 6.69}, {"note": "Its form is shallow in r²SCAN, and may ionise in a larger cell. Its form is of a sort that in HSE06 is almost never as stable as charge +1, except in Ga-rich films with no In."}]}, {"quantity": "the size of ¹⁷O's C_Q at the most changed O within 4 Å at charge +1, in MHz", "methods_and_checks": ["Plane-wave PAW DFT in VASP 6.6.1, with the potentials In_d, Ga_d_GW, Zn, O and H, at 450 eV, in a periodic amorphous cell of about 72 metal atoms, made self-consistent at the one k-point (¼, ¼, ¼). Each run begins with a rough one in PBEsol, which in a charged cell gives a BRMIX warning, as it starts from neutral atoms. Every run is a single point at a structure that r²SCAN relaxed in our DFT code, in a cell that a learned potential had quenched. A defect's structure is a minimum from a search about one site. It needn't be the lowest there, nor its charge the stable one. The cell has one defect for about 100 O, and a uniform background cancels any charge. Its O are matched to the perfect film's by the least movement, which also names any vacant site, and a distance from the defect is from the nearest of that site and its H. r²SCAN and LAK are meta-GGAs, and HSE06 is a screened hybrid. A quadrupole coupling, as NMR sees it, is C_Q = eQV_zz/h, where V_zz is the largest principal value in size of the electric field gradient at the nucleus, with the atoms at rest and no spin. η is that tensor's asymmetry, from 0 to 1, and near 1 the sign of C_Q means little. Q is 2.85783 for ²H, −25.58 for ¹⁷O, 772 for ¹¹⁵In, 107 for ⁷¹Ga and 122 for ⁶⁷Zn, in mb (Pyykkö, Mol. Phys. 116, 1328, 2018), the last good to 8%. The cores are frozen, so their polarisation is left out. The atoms described are any H, any hydroxyl's O, the nearest metal to any H on metal and, where electrons are trapped, the nearby metal or pair of metals whose spheres gain most s electrons in r²SCAN. Beside an H, those must also match the metals that hold the electrons in our DFT code. If that leaves no O or no metal, the most changed one is added, which is that within 4 Å whose 1s level the defect moves most, up or down. In, Ga and Zn count as bonded to O within 2.65, 2.35 and 2.5 Å, and to H within 2.45, 2.2 and 2.25, and H to O within 1.3. Against PySCF's r²SCAN with all electrons in 11 small molecules, the gradients at In, Ga and Zn were on average 10 to 12% too small with the usual potentials, and 2 to 4% with semicore ones, which free the next s and p shells. With either they were about 4% too small at O, and 3% too large at H. In four cells of amorphous InGaZnO₄, semicore potentials raised In's by 10%, Ga's by 9% and Zn's by 4%. No value here is corrected for that. In five defects' cells with the usual potentials, a cutoff of 600 eV or four k-points moved an element's in r²SCAN by under 1% on average. No larger cell was tried, and no second code has repeated a film. Against seven measured couplings of Zn, Ga and O in crystalline oxides and hydroxides, r²SCAN's median miss was 20%, which misses our bar of 15%, LAK's 20% and HSE06's 18%. r²SCAN's were 20 to 26% too small at three Ga, 43% at the one Zn, and up to 17% too large at three O. With semicore potentials, which we tried afterwards, its median miss was 18%. We found none at In or H, or in a film."], "members": [{"member": "cell 1, site 100, O 79 (In2GaZn)", "r²SCAN": 2.1, "LAK": 1.96, "HSE06": 2.28}, {"member": "cell 1, site 143, O 161 (In2Zn)", "r²SCAN": 5.56, "LAK": 5.09, "HSE06": 5.77}, {"member": "cell 1, site 149, O 147 (InZn2)", "r²SCAN": 3.98, "LAK": 3.61, "HSE06": 4.16}, {"member": "cell 2, site 110, O 161 (In3Ga)", "r²SCAN": 2.81, "LAK": 2.53, "HSE06": 2.98}, {"member": "cell 2, site 127, O 166 (InGaZn)", "note": "Its form leaves a lasting rearrangement of the film.", "r²SCAN": 5.34, "LAK": 4.98, "HSE06": 5.47}, {"member": "cell 2, site 135, O 138 (InZn3)", "r²SCAN": 1.66, "LAK": 1.55, "HSE06": 1.82}, {"member": "cell 3, site 119, O 85 (In2Zn2)", "r²SCAN": 2.43, "LAK": 2.25, "HSE06": 2.63}, {"member": "cell 3, site 133, O 129 (In2GaZn)", "r²SCAN": 3.41, "LAK": 3.3, "HSE06": 3.5}, {"member": "cell 3, site 135, O 128 (InGaZn)", "note": "Its form leaves a lasting rearrangement of the film.", "r²SCAN": 4.42, "LAK": 4.0, "HSE06": 4.64}, {"member": "cell 4, site 149, O 85 (In2Ga)", "note": "Its form leaves a lasting rearrangement of the film. Its form lies over another that a wider search found at its site.", "r²SCAN": 5.46, "LAK": 4.98, "HSE06": 5.7}, {"member": "cell 4, site 166, O 139 (InGaZn)", "r²SCAN": 4.09, "LAK": 3.77, "HSE06": 4.23}, {"member": "cell 4, site 97, O 89 (InGaZn)", "note": "Its form lies over another that a wider search found at its site."}, {"member": "cell 5, site 116, O 127 (In3)", "r²SCAN": 4.45, "LAK": 4.22, "HSE06": 4.49}, {"member": "cell 5, site 150, O 133 (In2GaZn)", "r²SCAN": 3.26, "LAK": 2.95, "HSE06": 3.47}, {"member": "cell 5, site 161, O 113 (In2Ga)", "r²SCAN": 5.76, "LAK": 5.4}, {"note": "Its form lies over another that a wider search found at its site."}, {"member": "cell 6, site 164, O 125 (In2Zn)", "r²SCAN": 5.66, "LAK": 5.17, "HSE06": 5.98}, {"member": "cell 6, site 84, O 115 (InGa2)", "r²SCAN": 5.63, "LAK": 5.18, "HSE06": 5.85}, {"member": "cell 7, site 130, O 112 (In3)", "r²SCAN": 5.64, "LAK": 4.91, "HSE06": 5.96}, {"member": "cell 7, site 148, O 78 (Ga2Zn2)", "r²SCAN": 1.93, "LAK": 1.98, "HSE06": 1.93}, {"member": "cell 7, site 149, O 128 (InZn3)", "r²SCAN": 2.76, "LAK": 2.5, "HSE06": 2.91}, {"r²SCAN": 5.29, "LAK": 4.81, "HSE06": 5.49}, {"member": "cell 8, site 152, O 97 (InZn3)", "r²SCAN": 2.33, "LAK": 2.11, "HSE06": 2.52}, {"r²SCAN": 2.6, "LAK": 2.3, "HSE06": 2.8}]}, {"quantity": "the size of ⁶⁷Zn's C_Q at the nearest metal to an H on metal at charge +1, in MHz", "methods_and_checks": ["Plane-wave PAW DFT in VASP 6.6.1, with the potentials In_d, Ga_d_GW, Zn, O and H, at 450 eV, in a periodic amorphous cell of about 72 metal atoms, made self-consistent at the one k-point (¼, ¼, ¼). Each run begins with a rough one in PBEsol, which in a charged cell gives a BRMIX warning, as it starts from neutral atoms. Every run is a single point at a structure that r²SCAN relaxed in our DFT code, in a cell that a learned potential had quenched. A defect's structure is a minimum from a search about one site. It needn't be the lowest there, nor its charge the stable one. The cell has one defect for about 100 O, and a uniform background cancels any charge. Its O are matched to the perfect film's by the least movement, which also names any vacant site, and a distance from the defect is from the nearest of that site and its H. r²SCAN and LAK are meta-GGAs, and HSE06 is a screened hybrid. A quadrupole coupling, as NMR sees it, is C_Q = eQV_zz/h, where V_zz is the largest principal value in size of the electric field gradient at the nucleus, with the atoms at rest and no spin. η is that tensor's asymmetry, from 0 to 1, and near 1 the sign of C_Q means little. Q is 2.85783 for ²H, −25.58 for ¹⁷O, 772 for ¹¹⁵In, 107 for ⁷¹Ga and 122 for ⁶⁷Zn, in mb (Pyykkö, Mol. Phys. 116, 1328, 2018), the last good to 8%. The cores are frozen, so their polarisation is left out. The atoms described are any H, any hydroxyl's O, the nearest metal to any H on metal and, where electrons are trapped, the nearby metal or pair of metals whose spheres gain most s electrons in r²SCAN. Beside an H, those must also match the metals that hold the electrons in our DFT code. If that leaves no O or no metal, the most changed one is added, which is that within 4 Å whose 1s level the defect moves most, up or down. In, Ga and Zn count as bonded to O within 2.65, 2.35 and 2.5 Å, and to H within 2.45, 2.2 and 2.25, and H to O within 1.3. Against PySCF's r²SCAN with all electrons in 11 small molecules, the gradients at In, Ga and Zn were on average 10 to 12% too small with the usual potentials, and 2 to 4% with semicore ones, which free the next s and p shells. With either they were about 4% too small at O, and 3% too large at H. In four cells of amorphous InGaZnO₄, semicore potentials raised In's by 10%, Ga's by 9% and Zn's by 4%. No value here is corrected for that. In five defects' cells with the usual potentials, a cutoff of 600 eV or four k-points moved an element's in r²SCAN by under 1% on average. No larger cell was tried, and no second code has repeated a film. Against seven measured couplings of Zn, Ga and O in crystalline oxides and hydroxides, r²SCAN's median miss was 20%, which misses our bar of 15%, LAK's 20% and HSE06's 18%. r²SCAN's were 20 to 26% too small at three Ga, 43% at the one Zn, and up to 17% too large at three O. With semicore potentials, which we tried afterwards, its median miss was 18%. We found none at In or H, or in a film."], "members": [{"member": "cell 1, site 100, Zn 53 (3 O and 1 H)", "r²SCAN": 30.8, "LAK": 31.3, "HSE06": 31.4}, {"member": "cell 3, site 119, Zn 69 (3 O and 1 H)", "r²SCAN": 25.7, "LAK": 25.7, "HSE06": 25.9}, {"member": "cell 7, site 149, Zn 57 (3 O and 1 H)", "r²SCAN": 19.3, "LAK": 19.4, "HSE06": 20.2}, {"member": "cell 8, site 152, Zn 52 (3 O and 1 H)", "r²SCAN": 20.5, "LAK": 20.9, "HSE06": 21.0}], "agreement": {"margin": 0.2, "all methods": {"on_each_member's_sign": {"agree": 4, "disagree": 0}, "on_each_pair's_order": {"agree": 6, "disagree": 0}}, "LAK against r²SCAN": {"on_each_member's_sign": {"agree": 4, "disagree": 0}, "on_each_pair's_order": {"agree": 6, "disagree": 0}, "mean_difference": 0.25, "mean_absolute_difference_as_percent_of_the_mean_size": 1.0, "mean_absolute_difference_in_changes_between_members_as_percent_of_their_mean_size": 4.5}, "HSE06 against r²SCAN": {"on_each_member's_sign": {"agree": 4, "disagree": 0}, "on_each_pair's_order": {"agree": 6, "disagree": 0}, "mean_difference": 0.55, "mean_absolute_difference_as_percent_of_the_mean_size": 2.3, "mean_absolute_difference_in_changes_between_members_as_percent_of_their_mean_size": 5.5}}}, {"quantity": "the size of ¹¹⁵In's C_Q at the nearest metal to an H on metal at charge −1 (with two electrons trapped on metals), in MHz", "methods_and_checks": ["Plane-wave PAW DFT in VASP 6.6.1, with the potentials In_d, Ga_d_GW, Zn, O and H, at 450 eV, in a periodic amorphous cell of about 72 metal atoms, made self-consistent at the one k-point (¼, ¼, ¼). Each run begins with a rough one in PBEsol, which in a charged cell gives a BRMIX warning, as it starts from neutral atoms. Every run is a single point at a structure that r²SCAN relaxed in our DFT code, in a cell that a learned potential had quenched. A defect's structure is a minimum from a search about one site. It needn't be the lowest there, nor its charge the stable one. The cell has one defect for about 100 O, and a uniform background cancels any charge. Its O are matched to the perfect film's by the least movement, which also names any vacant site, and a distance from the defect is from the nearest of that site and its H. r²SCAN and LAK are meta-GGAs, and HSE06 is a screened hybrid. A quadrupole coupling, as NMR sees it, is C_Q = eQV_zz/h, where V_zz is the largest principal value in size of the electric field gradient at the nucleus, with the atoms at rest and no spin. η is that tensor's asymmetry, from 0 to 1, and near 1 the sign of C_Q means little. Q is 2.85783 for ²H, −25.58 for ¹⁷O, 772 for ¹¹⁵In, 107 for ⁷¹Ga and 122 for ⁶⁷Zn, in mb (Pyykkö, Mol. Phys. 116, 1328, 2018), the last good to 8%. The cores are frozen, so their polarisation is left out. The atoms described are any H, any hydroxyl's O, the nearest metal to any H on metal and, where electrons are trapped, the nearby metal or pair of metals whose spheres gain most s electrons in r²SCAN. Beside an H, those must also match the metals that hold the electrons in our DFT code. If that leaves no O or no metal, the most changed one is added, which is that within 4 Å whose 1s level the defect moves most, up or down. In, Ga and Zn count as bonded to O within 2.65, 2.35 and 2.5 Å, and to H within 2.45, 2.2 and 2.25, and H to O within 1.3. Against PySCF's r²SCAN with all electrons in 11 small molecules, the gradients at In, Ga and Zn were on average 10 to 12% too small with the usual potentials, and 2 to 4% with semicore ones, which free the next s and p shells. With either they were about 4% too small at O, and 3% too large at H. In four cells of amorphous InGaZnO₄, semicore potentials raised In's by 10%, Ga's by 9% and Zn's by 4%. No value here is corrected for that. In five defects' cells with the usual potentials, a cutoff of 600 eV or four k-points moved an element's in r²SCAN by under 1% on average. No larger cell was tried, and no second code has repeated a film. Against seven measured couplings of Zn, Ga and O in crystalline oxides and hydroxides, r²SCAN's median miss was 20%, which misses our bar of 15%, LAK's 20% and HSE06's 18%. r²SCAN's were 20 to 26% too small at three Ga, 43% at the one Zn, and up to 17% too large at three O. With semicore potentials, which we tried afterwards, its median miss was 18%. We found none at In or H, or in a film."], "members": [{"member": "cell 1, site 143, In 14 (4 O and 1 H)", "note": "Its form is of a sort that in HSE06 is almost never as stable as charge +1, except in Ga-rich films with no In.", "r²SCAN": 321.0, "LAK": 318.0, "HSE06": 339.0}, {"member": "cell 2, site 110, In 14 (4 O and 1 H)", "note": "Its form is of a sort that in HSE06 is almost never as stable as charge +1, except in Ga-rich films with no In. Its form relaxes to another structure in HSE06.", "r²SCAN": 136.0, "LAK": 135.0}, {"member": "cell 5, site 116, In 15 (4 O and 1 H)", "note": "Its form is shallow in r²SCAN, and may ionise in a larger cell. Its form lies over another that a wider search found at its site. Its form is of a sort that in HSE06 is almost never as stable as charge +1, except in Ga-rich films with no In.", "r²SCAN": 418.0, "LAK": 412.0, "HSE06": 436.0}, {"member": "cell 6, site 164, In 20 (5 O and 1 H)", "note": "Its form is shallow in r²SCAN, and may ionise in a larger cell. Its form is of a sort that in HSE06 is almost never as stable as charge +1, except in Ga-rich films with no In.", "r²SCAN": 86.0, "LAK": 86.0}]}, {"quantity": "the size of ¹¹⁵In's C_Q at the nearest metal to an H on metal at charge +1, in MHz", "methods_and_checks": ["Plane-wave PAW DFT in VASP 6.6.1, with the potentials In_d, Ga_d_GW, Zn, O and H, at 450 eV, in a periodic amorphous cell of about 72 metal atoms, made self-consistent at the one k-point (¼, ¼, ¼). Each run begins with a rough one in PBEsol, which in a charged cell gives a BRMIX warning, as it starts from neutral atoms. Every run is a single point at a structure that r²SCAN relaxed in our DFT code, in a cell that a learned potential had quenched. A defect's structure is a minimum from a search about one site. It needn't be the lowest there, nor its charge the stable one. The cell has one defect for about 100 O, and a uniform background cancels any charge. Its O are matched to the perfect film's by the least movement, which also names any vacant site, and a distance from the defect is from the nearest of that site and its H. r²SCAN and LAK are meta-GGAs, and HSE06 is a screened hybrid. A quadrupole coupling, as NMR sees it, is C_Q = eQV_zz/h, where V_zz is the largest principal value in size of the electric field gradient at the nucleus, with the atoms at rest and no spin. η is that tensor's asymmetry, from 0 to 1, and near 1 the sign of C_Q means little. Q is 2.85783 for ²H, −25.58 for ¹⁷O, 772 for ¹¹⁵In, 107 for ⁷¹Ga and 122 for ⁶⁷Zn, in mb (Pyykkö, Mol. Phys. 116, 1328, 2018), the last good to 8%. The cores are frozen, so their polarisation is left out. The atoms described are any H, any hydroxyl's O, the nearest metal to any H on metal and, where electrons are trapped, the nearby metal or pair of metals whose spheres gain most s electrons in r²SCAN. Beside an H, those must also match the metals that hold the electrons in our DFT code. If that leaves no O or no metal, the most changed one is added, which is that within 4 Å whose 1s level the defect moves most, up or down. In, Ga and Zn count as bonded to O within 2.65, 2.35 and 2.5 Å, and to H within 2.45, 2.2 and 2.25, and H to O within 1.3. Against PySCF's r²SCAN with all electrons in 11 small molecules, the gradients at In, Ga and Zn were on average 10 to 12% too small with the usual potentials, and 2 to 4% with semicore ones, which free the next s and p shells. With either they were about 4% too small at O, and 3% too large at H. In four cells of amorphous InGaZnO₄, semicore potentials raised In's by 10%, Ga's by 9% and Zn's by 4%. No value here is corrected for that. In five defects' cells with the usual potentials, a cutoff of 600 eV or four k-points moved an element's in r²SCAN by under 1% on average. No larger cell was tried, and no second code has repeated a film. Against seven measured couplings of Zn, Ga and O in crystalline oxides and hydroxides, r²SCAN's median miss was 20%, which misses our bar of 15%, LAK's 20% and HSE06's 18%. r²SCAN's were 20 to 26% too small at three Ga, 43% at the one Zn, and up to 17% too large at three O. With semicore potentials, which we tried afterwards, its median miss was 18%. We found none at In or H, or in a film."], "members": [{"member": "cell 1, site 143, In 14 (4 O and 1 H)", "r²SCAN": 187.0, "LAK": 184.0, "HSE06": 198.0}, {"member": "cell 1, site 149, In 1 (4 O and 1 H)", "r²SCAN": 298.0, "LAK": 296.0, "HSE06": 313.0}, {"member": "cell 2, site 127, In 16 (4 O and 1 H)", "note": "Its form leaves a lasting rearrangement of the film.", "r²SCAN": 289.0, "LAK": 283.0, "HSE06": 302.0}, {"member": "cell 4, site 97, In 18 (3 O and 1 H)", "note": "Its form lies over another that a wider search found at its site."}, {"member": "cell 5, site 116, In 16 (4 O and 1 H)", "r²SCAN": 213.0, "LAK": 210.0, "HSE06": 224.0}, {"member": "cell 6, site 164, In 20 (5 O and 1 H)", "r²SCAN": 234.0, "LAK": 232.0, "HSE06": 246.0}, {"member": "cell 7, site 148, In 17 (4 O and 1 H)", "r²SCAN": 233.0, "LAK": 231.0, "HSE06": 245.0}]}, {"quantity": "the size of ⁶⁷Zn's C_Q at the nearest metal to an H on metal at charge −1 (with two electrons trapped on metals), in MHz", "methods_and_checks": ["Plane-wave PAW DFT in VASP 6.6.1, with the potentials In_d, Ga_d_GW, Zn, O and H, at 450 eV, in a periodic amorphous cell of about 72 metal atoms, made self-consistent at the one k-point (¼, ¼, ¼). Each run begins with a rough one in PBEsol, which in a charged cell gives a BRMIX warning, as it starts from neutral atoms. Every run is a single point at a structure that r²SCAN relaxed in our DFT code, in a cell that a learned potential had quenched. A defect's structure is a minimum from a search about one site. It needn't be the lowest there, nor its charge the stable one. The cell has one defect for about 100 O, and a uniform background cancels any charge. Its O are matched to the perfect film's by the least movement, which also names any vacant site, and a distance from the defect is from the nearest of that site and its H. r²SCAN and LAK are meta-GGAs, and HSE06 is a screened hybrid. A quadrupole coupling, as NMR sees it, is C_Q = eQV_zz/h, where V_zz is the largest principal value in size of the electric field gradient at the nucleus, with the atoms at rest and no spin. η is that tensor's asymmetry, from 0 to 1, and near 1 the sign of C_Q means little. Q is 2.85783 for ²H, −25.58 for ¹⁷O, 772 for ¹¹⁵In, 107 for ⁷¹Ga and 122 for ⁶⁷Zn, in mb (Pyykkö, Mol. Phys. 116, 1328, 2018), the last good to 8%. The cores are frozen, so their polarisation is left out. The atoms described are any H, any hydroxyl's O, the nearest metal to any H on metal and, where electrons are trapped, the nearby metal or pair of metals whose spheres gain most s electrons in r²SCAN. Beside an H, those must also match the metals that hold the electrons in our DFT code. If that leaves no O or no metal, the most changed one is added, which is that within 4 Å whose 1s level the defect moves most, up or down. In, Ga and Zn count as bonded to O within 2.65, 2.35 and 2.5 Å, and to H within 2.45, 2.2 and 2.25, and H to O within 1.3. Against PySCF's r²SCAN with all electrons in 11 small molecules, the gradients at In, Ga and Zn were on average 10 to 12% too small with the usual potentials, and 2 to 4% with semicore ones, which free the next s and p shells. With either they were about 4% too small at O, and 3% too large at H. In four cells of amorphous InGaZnO₄, semicore potentials raised In's by 10%, Ga's by 9% and Zn's by 4%. No value here is corrected for that. In five defects' cells with the usual potentials, a cutoff of 600 eV or four k-points moved an element's in r²SCAN by under 1% on average. No larger cell was tried, and no second code has repeated a film. Against seven measured couplings of Zn, Ga and O in crystalline oxides and hydroxides, r²SCAN's median miss was 20%, which misses our bar of 15%, LAK's 20% and HSE06's 18%. r²SCAN's were 20 to 26% too small at three Ga, 43% at the one Zn, and up to 17% too large at three O. With semicore potentials, which we tried afterwards, its median miss was 18%. We found none at In or H, or in a film."], "members": [{"member": "cell 1, site 149, Zn 51 (2 O and 1 H)", "note": "Its form is of a sort that in HSE06 is almost never as stable as charge +1, except in Ga-rich films with no In.", "r²SCAN": 51.8, "LAK": 52.0, "HSE06": 52.3}, {"member": "cell 3, site 119, Zn 69 (3 O and 1 H)", "note": "Its form is shallow in r²SCAN, and may ionise in a larger cell. Its form is of a sort that in HSE06 is almost never as stable as charge +1, except in Ga-rich films with no In.", "r²SCAN": 22.0, "LAK": 22.0, "HSE06": 22.2}, {"member": "cell 4, site 97, Zn 71 (3 O and 1 H)", "note": "Its form is of a sort that in HSE06 is almost never as stable as charge +1, except in Ga-rich films with no In.", "r²SCAN": 36.5, "LAK": 36.9, "HSE06": 37.3}, {"member": "cell 5, site 116, from a later search, Zn 71 (3 O and 1 H)", "note": "Its form is shallow in r²SCAN, and may ionise in a larger cell. Its form is of a sort that in HSE06 is almost never as stable as charge +1, except in Ga-rich films with no In.", "r²SCAN": 18.3, "LAK": 18.7, "HSE06": 18.7}, {"member": "cell 8, site 152, Zn 52 (2 O and 1 H)", "note": "Its form is of a sort that in HSE06 is almost never as stable as charge +1, except in Ga-rich films with no In.", "r²SCAN": 28.7, "LAK": 28.8, "HSE06": 28.9}], "agreement": {"margin": 0.2, "all methods": {"on_each_member's_sign": {"agree": 5, "disagree": 0}, "on_each_pair's_order": {"agree": 10, "disagree": 0}}, "LAK against r²SCAN": {"on_each_member's_sign": {"agree": 5, "disagree": 0}, "on_each_pair's_order": {"agree": 10, "disagree": 0}, "mean_difference": 0.22, "mean_absolute_difference_as_percent_of_the_mean_size": 0.7, "mean_absolute_difference_in_changes_between_members_as_percent_of_their_mean_size": 1.3}, "HSE06 against r²SCAN": {"on_each_member's_sign": {"agree": 5, "disagree": 0}, "on_each_pair's_order": {"agree": 10, "disagree": 0}, "mean_difference": 0.42, "mean_absolute_difference_as_percent_of_the_mean_size": 1.3, "mean_absolute_difference_in_changes_between_members_as_percent_of_their_mean_size": 1.8}}}, {"quantity": "the size of ⁷¹Ga's C_Q at the nearest metal to an H on metal at charge +1, in MHz", "methods_and_checks": ["Plane-wave PAW DFT in VASP 6.6.1, with the potentials In_d, Ga_d_GW, Zn, O and H, at 450 eV, in a periodic amorphous cell of about 72 metal atoms, made self-consistent at the one k-point (¼, ¼, ¼). Each run begins with a rough one in PBEsol, which in a charged cell gives a BRMIX warning, as it starts from neutral atoms. Every run is a single point at a structure that r²SCAN relaxed in our DFT code, in a cell that a learned potential had quenched. A defect's structure is a minimum from a search about one site. It needn't be the lowest there, nor its charge the stable one. The cell has one defect for about 100 O, and a uniform background cancels any charge. Its O are matched to the perfect film's by the least movement, which also names any vacant site, and a distance from the defect is from the nearest of that site and its H. r²SCAN and LAK are meta-GGAs, and HSE06 is a screened hybrid. A quadrupole coupling, as NMR sees it, is C_Q = eQV_zz/h, where V_zz is the largest principal value in size of the electric field gradient at the nucleus, with the atoms at rest and no spin. η is that tensor's asymmetry, from 0 to 1, and near 1 the sign of C_Q means little. Q is 2.85783 for ²H, −25.58 for ¹⁷O, 772 for ¹¹⁵In, 107 for ⁷¹Ga and 122 for ⁶⁷Zn, in mb (Pyykkö, Mol. Phys. 116, 1328, 2018), the last good to 8%. The cores are frozen, so their polarisation is left out. The atoms described are any H, any hydroxyl's O, the nearest metal to any H on metal and, where electrons are trapped, the nearby metal or pair of metals whose spheres gain most s electrons in r²SCAN. Beside an H, those must also match the metals that hold the electrons in our DFT code. If that leaves no O or no metal, the most changed one is added, which is that within 4 Å whose 1s level the defect moves most, up or down. In, Ga and Zn count as bonded to O within 2.65, 2.35 and 2.5 Å, and to H within 2.45, 2.2 and 2.25, and H to O within 1.3. Against PySCF's r²SCAN with all electrons in 11 small molecules, the gradients at In, Ga and Zn were on average 10 to 12% too small with the usual potentials, and 2 to 4% with semicore ones, which free the next s and p shells. With either they were about 4% too small at O, and 3% too large at H. In four cells of amorphous InGaZnO₄, semicore potentials raised In's by 10%, Ga's by 9% and Zn's by 4%. No value here is corrected for that. In five defects' cells with the usual potentials, a cutoff of 600 eV or four k-points moved an element's in r²SCAN by under 1% on average. No larger cell was tried, and no second code has repeated a film. Against seven measured couplings of Zn, Ga and O in crystalline oxides and hydroxides, r²SCAN's median miss was 20%, which misses our bar of 15%, LAK's 20% and HSE06's 18%. r²SCAN's were 20 to 26% too small at three Ga, 43% at the one Zn, and up to 17% too large at three O. With semicore potentials, which we tried afterwards, its median miss was 18%. We found none at In or H, or in a film."], "members": [{"member": "cell 2, site 110, Ga 40 (3 O and 1 H)", "r²SCAN": 12.2, "LAK": 12.2, "HSE06": 12.9}, {"member": "cell 2, site 135, Ga 38 (3 O and 1 H)", "r²SCAN": 18.3, "HSE06": 18.5}, {"member": "cell 3, site 133, Ga 33 (3 O and 1 H)", "r²SCAN": 21.4, "LAK": 21.4, "HSE06": 22.7}, {"member": "cell 3, site 135, Ga 45 (3 O and 1 H)", "note": "Its form leaves a lasting rearrangement of the film.", "r²SCAN": 17.9, "LAK": 17.5, "HSE06": 18.2}, {"member": "cell 4, site 149, Ga 35 (3 O and 1 H)", "note": "Its form leaves a lasting rearrangement of the film. Its form lies over another that a wider search found at its site.", "r²SCAN": 19.5, "LAK": 19.5, "HSE06": 20.4}, {"member": "cell 4, site 166, Ga 43 (3 O and 1 H)", "r²SCAN": 15.5, "LAK": 15.6}, {"member": "cell 5, site 150, Ga 28 (3 O and 1 H)", "r²SCAN": 22.1, "LAK": 22.1, "HSE06": 23.0}, {"member": "cell 5, site 161, Ga 41 (3 O and 1 H)", "r²SCAN": 18.9, "LAK": 18.9, "HSE06": 19.8}, {"note": "Its form lies over another that a wider search found at its site."}, {"member": "cell 6, site 84, Ga 35 (3 O and 1 H)", "r²SCAN": 17.2, "LAK": 17.1, "HSE06": 17.6}, {"member": "cell 7, site 130, Ga 39 (4 O and 1 H)", "r²SCAN": 16.3, "LAK": 16.7, "HSE06": 16.8}, {"r²SCAN": 8.2, "LAK": 8.1, "HSE06": 8.3}, {"member": "cell 8, site 99, Ga 42 (3 O and 1 H)", "r²SCAN": 16.8, "LAK": 16.9, "HSE06": 17.9}]}, {"quantity": "the size of ⁶⁷Zn's C_Q at a metal with a share of the trapped electrons at charge −1 (with two electrons trapped on metals), in MHz", "methods_and_checks": ["Plane-wave PAW DFT in VASP 6.6.1, with the potentials In_d, Ga_d_GW, Zn, O and H, at 450 eV, in a periodic amorphous cell of about 72 metal atoms, made self-consistent at the one k-point (¼, ¼, ¼). Each run begins with a rough one in PBEsol, which in a charged cell gives a BRMIX warning, as it starts from neutral atoms. Every run is a single point at a structure that r²SCAN relaxed in our DFT code, in a cell that a learned potential had quenched. A defect's structure is a minimum from a search about one site. It needn't be the lowest there, nor its charge the stable one. The cell has one defect for about 100 O, and a uniform background cancels any charge. Its O are matched to the perfect film's by the least movement, which also names any vacant site, and a distance from the defect is from the nearest of that site and its H. r²SCAN and LAK are meta-GGAs, and HSE06 is a screened hybrid. A quadrupole coupling, as NMR sees it, is C_Q = eQV_zz/h, where V_zz is the largest principal value in size of the electric field gradient at the nucleus, with the atoms at rest and no spin. η is that tensor's asymmetry, from 0 to 1, and near 1 the sign of C_Q means little. Q is 2.85783 for ²H, −25.58 for ¹⁷O, 772 for ¹¹⁵In, 107 for ⁷¹Ga and 122 for ⁶⁷Zn, in mb (Pyykkö, Mol. Phys. 116, 1328, 2018), the last good to 8%. The cores are frozen, so their polarisation is left out. The atoms described are any H, any hydroxyl's O, the nearest metal to any H on metal and, where electrons are trapped, the nearby metal or pair of metals whose spheres gain most s electrons in r²SCAN. Beside an H, those must also match the metals that hold the electrons in our DFT code. If that leaves no O or no metal, the most changed one is added, which is that within 4 Å whose 1s level the defect moves most, up or down. In, Ga and Zn count as bonded to O within 2.65, 2.35 and 2.5 Å, and to H within 2.45, 2.2 and 2.25, and H to O within 1.3. Against PySCF's r²SCAN with all electrons in 11 small molecules, the gradients at In, Ga and Zn were on average 10 to 12% too small with the usual potentials, and 2 to 4% with semicore ones, which free the next s and p shells. With either they were about 4% too small at O, and 3% too large at H. In four cells of amorphous InGaZnO₄, semicore potentials raised In's by 10%, Ga's by 9% and Zn's by 4%. No value here is corrected for that. In five defects' cells with the usual potentials, a cutoff of 600 eV or four k-points moved an element's in r²SCAN by under 1% on average. No larger cell was tried, and no second code has repeated a film. Against seven measured couplings of Zn, Ga and O in crystalline oxides and hydroxides, r²SCAN's median miss was 20%, which misses our bar of 15%, LAK's 20% and HSE06's 18%. r²SCAN's were 20 to 26% too small at three Ga, 43% at the one Zn, and up to 17% too large at three O. With semicore potentials, which we tried afterwards, its median miss was 18%. We found none at In or H, or in a film."], "members": [{"member": "cell 4, site 166, Zn 58 (2 O)", "note": "Its form is shallow in r²SCAN, and may ionise in a larger cell. Its form lies over another that a wider search found at its site. Its form is of a sort that in HSE06 is almost never as stable as charge +1, except in Ga-rich films with no In.", "r²SCAN": 34.1, "LAK": 34.5, "HSE06": 35.6}, {"member": "cell 6, site 84, Zn 53 (1 O)", "note": "Its form lies over another that a wider search found at its site. Its form is of a sort that in HSE06 is almost never as stable as charge +1, except in Ga-rich films with no In.", "r²SCAN": 47.8, "LAK": 47.6, "HSE06": 49.5}, {"member": "cell 6, site 84, Zn 61 (3 O)", "note": "Its form lies over another that a wider search found at its site. Its form is of a sort that in HSE06 is almost never as stable as charge +1, except in Ga-rich films with no In.", "r²SCAN": 13.7, "LAK": 13.9, "HSE06": 14.4}, {"member": "cell 7, site 148, Zn 52 (3 O)", "note": "Its form is shallow in r²SCAN, and may ionise in a larger cell. Its form lies over another that a wider search found at its site. Its form is of a sort that in HSE06 is almost never as stable as charge +1, except in Ga-rich films with no In.", "r²SCAN": 12.3, "LAK": 12.2, "HSE06": 12.1}], "agreement": {"margin": 0.2, "all methods": {"on_each_member's_sign": {"agree": 4, "disagree": 0}, "on_each_pair's_order": {"agree": 6, "disagree": 0}}, "LAK against r²SCAN": {"on_each_member's_sign": {"agree": 4, "disagree": 0}, "on_each_pair's_order": {"agree": 6, "disagree": 0}, "mean_absolute_difference_as_percent_of_the_mean_size": 0.8, "mean_absolute_difference_in_changes_between_members_as_percent_of_their_mean_size": 1.7}, "HSE06 against r²SCAN": {"on_each_member's_sign": {"agree": 4, "disagree": 0}, "on_each_pair's_order": {"agree": 6, "disagree": 0}, "mean_difference": 0.925, "mean_absolute_difference_as_percent_of_the_mean_size": 3.8, "mean_absolute_difference_in_changes_between_members_as_percent_of_their_mean_size": 5.1}}}]}